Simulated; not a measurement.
{"formula": "C8H5NiS5", "space_group": "P2_1", "property": "Bader charges", "method": {"name": "r²SCAN+rVV10, with Bader's analysis of the density", "program": "our DFT code", "known_error": "In our tests on over 100 crystals, our DFT code's and VASP's mean charges of an element differed by 0.01 e in the median, and by about 0.3 e at most, in perchlorates, where our DFT code's match a calculation with all the electrons."}, "notes": ["Sites are numbered by element in the order of the structure's list, and are given only where an element's atoms differ by 0.05 e or more.", "A Bader charge is not an oxidation state: in a salt it's usually smaller, and in an alloy it also counts how the atoms share the space.", "Our own script averages the atoms' charges, and gives any maximum of the density on a bond between two like atoms of a non-metal or metalloid to those atoms.", "The remaining notes are on the crystal's structure and ground state.", "Without a U, the gap in r²SCAN+rVV10 of a compound with moments on an open d shell can be several times too narrow.", "r²SCAN+rVV10 can choose the wrong magnetic order, or give one to a crystal that really has none."], "structure": {"cell": {"a": 5.772, "b": 7.848, "c": 11.663, "beta": 99.62}, "sites": [["Ni", "2a", 0.0265, -0.0033, 0.2712], ["C", "2a", 0.0634, 0.3301, 0.872], ["C", "2a", -0.0312, 0.1227, 0.1113], ["C", "2a", 0.0845, 0.9617, 0.1005], ["C", "2a", 0.1568, 0.9675, 0.5293], ["C", "2a", 0.2506, 0.5895, 0.8557], ["C", "2a", 0.2656, 0.4095, 0.8394], ["C", "2a", 0.3501, 0.0452, 0.4978], ["C", "2a", 0.4476, 0.0132, 0.7229], ["H", "2a", 0.023, 0.1957, 0.8682], ["H", "2a", 0.0424, 0.2466, 0.0988], ["H", "2a", 0.255, 0.946, 0.0752], ["H", "2a", 0.3784, 0.6833, 0.8398], ["H", "2a", 0.4075, 0.3435, 0.8086], ["S", "2a", 0.0827, 0.4159, 0.5726], ["S", "2a", 0.1684, 0.9337, 0.6769], ["S", "2a", 0.3543, 0.0967, 0.3551], ["S", "2a", 0.4235, 0.5937, 0.3895], ["S", "2a", 0.4215, 0.5084, 0.139]], "relaxed_in": "r²SCAN+rVV10", "starting_structure": "a measured one from the Crystallography Open Database"}, "values": {"mean_charges_e": {"Ni": 0.68, "C": -0.25, "H": 0.11, "S": 0.16}, "charges_of_unlike_sites_e": {"C1": -0.11, "C2": -0.14, "C3": -0.14, "C4": -0.36, "C5": -0.11, "C6": -0.15, "C7": -0.35, "C8": -0.68, "S1": -0.01, "S2": 0.36, "S3": -0.04, "S4": 0.37, "S5": 0.1}, "mean_basin_volumes_Å3": {"Ni": 12.1, "C": 10.6, "H": 6.2, "S": 26.2}}, "ground_state": {"method": "r²SCAN+rVV10", "program": "our DFT code", "energy_above_hull_meV_per_atom": 272, "magnetic_order": "antiferromagnetic"}, "run_times": {"this_property": ["Our DFT code, r²SCAN+rVV10 single point with Bader charges (76 atoms, 48 k-points, spin-polarised): 2.2 min on 16 vCPUs (AMD EPYC)."]}}